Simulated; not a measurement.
{"formula": "Sr3Al2TiO8", "space_group": "P-3m1", "property": "refractive index and optical absorption", "method": {"name": "r²SCAN by independent particles, moved to HSE06's gap, without excitons, local fields, phonons or spin–orbit coupling", "program": "dft", "known_error": "In our tests on 54 crystals with direct gaps over 1.2 eV, it missed the refractive index measured below the gap by 3% on average, while Abbe numbers were about a quarter too high, and absorption near the edge was often only half the measured."}, "notes": ["The onsets share the error of HSE06's gap. In our tests on 35 oxides of early transition metals to which it gave over 4 eV, HSE06's gap was always wider than the measured one, mostly an edge of absorption, by 1.0 eV on average.", "The remaining notes are on the crystal's structure and ground state.", "The gap in r²SCAN is typically 20 to 30% too narrow, by our tests."], "values": {"refractive_index_at_long_wavelengths": 1.89, "electronic_permittivity": 3.57, "refractive_index_at_589_nm": 1.93, "refractive_index_at_589_nm_by_polarisation": {"across c": 1.92, "along c": 1.96}, "birefringence_at_long_wavelengths": 0.038, "birefringence_at_589_nm": 0.039, "abbe_number": 29, "onset_of_direct_absorption_at_1_per_μm_eV": 4.16, "onset_above_band_gap_eV": 0.13, "onset_of_direct_absorption_at_10_per_μm_eV": 5.06, "direct_absorption_at_589_nm_per_μm": 0, "efficiency_of_an_ideal_solar_cell_0.5_μm_thick_by_direct_absorption_percent": 0.0}, "structure": {"cell": {"a": 5.484, "c": 7.001}, "sites": [["Sr", "1a", 0, 0, 0], ["Sr", "2d", "1/3", "2/3", 0.3465], ["Al", "2d", "1/3", "2/3", 0.7816], ["Ti", "1b", 0, 0, 0.5], ["O", "2d", "1/3", "2/3", 0.0226], ["O", "6i", 0.1656, 0.8344, 0.6677]], "relaxed_in": "r²SCAN", "starting_structure": "a calculated one from the Alexandria database"}, "ground_state": {"method": "r²SCAN", "program": "dft", "energy_above_hull_meV_per_atom": 82, "magnetic_order": "none"}, "notes_on_the_results": {"notes": ["Every transition is moved up by 1.17 eV, which makes the least direct gap 4.16 eV, as in HSE06. The band gap in HSE06 is 4.03 eV, and without phonons nothing is absorbed between the two.", "The transition across r²SCAN's least direct gap, at Γ, is weak: its Kane energy 2|p|²/m is 0.38 eV, as a mean over polarisations (0.48 across c and 0.19 along c). Several states lie at each end, and the Kane energy is summed over those at one end. The first transition at that point whose mean Kane energy is 1 eV or more lies 1.04 eV higher.", "The polarisations' onsets lie close together: their spread, from where one reaches 1 per μm to where all do, is 0.03 eV.", "Up to 11 eV, the mean ε₂, smoothed by 0.1 eV, has peaks of 3.9 at 5.4 eV, 2.8 at 6.7 eV, 3.5 at 8.1 eV and 4.6 at 10.0 eV."]}, "run_times": {"this_property": ["HSE06 single point with band energies (14 atoms, 72 k-points, bands at 1 k-point): 17 s on 16 vCPUs (AMD EPYC).", "r²SCAN single point with independent-particle optics (14 atoms, 100 k-points, 109 bands, k·p interpolation between the k-points): 43 s on 4 vCPUs (AMD EPYC).", "r²SCAN single point with independent-particle optics (14 atoms, 100 k-points, 1 k-point for the optics, 42 empty bands): 11 s on 4 vCPUs (AMD EPYC).", "Together these used 8.1 vCPU-minutes."]}}